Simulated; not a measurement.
{"material": "amorphous Ge₂₄Sb₁₅Se₄₂Te₁₉", "family": "infrared chalcogenide glasses", "design": {"base": "Se", "second": "Te", "second_percent": 19, "third": "Ge", "third_percent": 24, "fourth": "Sb", "fourth_percent": 15}, "nominal_atomic_percent": {"Ge": 24.0, "Sb": 15.0, "Se": 42.0, "Te": 19.0}, "method": "A learned potential (a NEP) cooled 6 melts of about 99 atoms (starting temperature 1200 K) at 0.7 K/ps, under 0.3 GPa, and another, PET-MAD, annealed them. r²SCAN+rVV10 then relaxed each glass's atoms and volume at 0 K. The melts were cooled under a load, which was chosen to bring six trial glasses near their measured densities. So fast a quench leaves more disorder than a real glass has, and the composition may really crystallise or unmix. VASP then calculated the cells in r²SCAN+rVV10 at one k-point, without spin. A cell counts as relaxed if no force is over 0.15 eV/Å. A learned potential proposes how the ions follow a strain or a field, and directions in which it slides are pinned. That can leave one cell's modulus a fifth too high. The moduli are Voigt's averages, an upper bound. Neighbours are counted within 0.4 Å of the sum of their covalent radii but not across four-membered rings, and their means are over the atoms. The mean bond length averages each kind of bond's median. The formation energy is from the elements' crystals and molecules, whose runs had their own cutoff and k-meshes, with no correction. The electrons' responses are plain r²SCAN's. The spectrum is of independent electrons on a finer mesh, with the empty bands raised by HSE06's shift. Tauc's line is fitted where α is 100,000 to 400,000 per cm. The index is at 1550 nm, from that spectrum alone. The index leaves out the defects' absorption, below the Tauc gap or under 0.25 eV in r²SCAN. A nearly gapless cell's index can be a fifth from the others'.", "check_against_measurements": {"summary": "Against measurements on chalcogenide films and glasses, this method's mean error, and its root-mean-square error in a change, were: density 3% low and 4% (32 cases, and 1 with no value); Young's modulus 14% low and 20% (32 cases); index 7% high and 11% (18 cases); dielectric constant κ 4% high and 24% (8 cases, and 2 with no value); Tauc gap 22% low and 29% (27 cases). Over amorphous materials of all sorts, they were 1% high and 2% for 50 bond lengths, and 1% high and 13% for 53 coordination numbers. Between like materials the Tauc gap did no better than predicting no change. There were too few cases to judge dielectric constant κ. No formation energy or thermal conductivity was compared.", "properties": {"density": {"bar": "met", "least_change_taken_as_resolved": "10%"}, "Young's modulus": {"bar": "missed, with an error in a change of 20%, against a bar of 13% and 44% for predicting no change", "least_change_taken_as_resolved": "22%"}, "refractive index": {"bar": "missed, with an error in a change of 11%, against a bar of 3.5% and 22% for predicting no change", "least_change_taken_as_resolved": "13%"}, "mean bond length": {"bar": "missed, with an error in a change of 2.7% among films, against a bar of 2% and 22% for predicting no change", "least_change_taken_as_resolved": "4%"}, "mean coordination number": {"bar": "missed, with an error in a change of 13% (15% among films), against a bar of 10% and 69% for predicting no change", "least_change_taken_as_resolved": "17%"}}, "failed": {"Tauc gap, between like materials": "an error in a change of 29%, against a bar of 9% and 24% for predicting no change"}}, "remarks": ["Tauc's line is fitted to the cells' mean r²SCAN spectrum of independent electrons, raised by that much, where α is 100,000 to 400,000 cm⁻¹."], "density_g_per_cm3": {"mean": 4.952, "standard_error": 0.03, "cells": 6}, "youngs_modulus_gpa": {"mean": 20.554, "standard_error": 0.672, "cells": 6}, "refractive_index": {"mean": 3.327, "standard_error": 0.028, "cells": 4}, "static_dielectric_constant": {"mean": 19.229, "standard_error": 0.703, "cells": 4}, "tauc_gap_ev": {"mean": 1.061, "standard_error": 0.051, "cells": 4}, "mean_coordination": {"mean": 2.668, "standard_error": 0.01, "cells": 6}, "mean_bond_length_angstrom": {"mean": 2.553, "standard_error": 0.004, "cells": 6}, "formation_energy_ev_per_atom": {"mean": -0.12, "standard_error": 0.002, "cells": 6}, "reuss_lower_bound_on_youngs_modulus_gpa": 18.277, "neighbours": {"Ge": {"Ge": {"number": 0.154, "median_distance_angstrom": 2.513}, "Sb": {"number": 0.119, "median_distance_angstrom": 2.738}, "Se": {"number": 2.559, "median_distance_angstrom": 2.394}, "Te": {"number": 0.951, "median_distance_angstrom": 2.624}}, "Sb": {"Ge": {"number": 0.189, "median_distance_angstrom": 2.738}, "Sb": {"number": 0.044, "median_distance_angstrom": 2.951}, "Se": {"number": 1.811, "median_distance_angstrom": 2.639}, "Te": {"number": 1.033, "median_distance_angstrom": 2.87}}, "Se": {"Ge": {"number": 1.464, "median_distance_angstrom": 2.394}, "Sb": {"number": 0.652, "median_distance_angstrom": 2.639}}, "Te": {"Ge": {"number": 1.204, "median_distance_angstrom": 2.624}, "Sb": {"number": 0.823, "median_distance_angstrom": 2.87}, "Te": {"number": 0.106, "median_distance_angstrom": 2.772}}}, "spectrum": {"note": "Near and below the gap it includes the defect states that so fast a quench leaves.", "photon_energy_ev": [0.1, 0.6, 1.1, 1.6, 2.1, 2.6, 3.1, 3.6, 4.1], "epsilon_2": [0.0, 0.041, 0.941, 3.613, 6.833, 9.607, 10.899, 11.14, 10.919]}, "notes_on_the_results": {"remarks": ["HSE06's highest filled and lowest empty levels at Γ, which may be a defect's, lie 1.04, 1.08, 0.85, 0.77 eV apart in the cells. It puts the six levels on each side of the gap 0.38 eV further apart, on average, than r²SCAN does.", "The cells' own indices are 3.382, 3.351, 3.253, 3.321, and those cells' mean density is 4.970 g/cm³."]}, "run_times": ["melt and quench on a learned NEP in LAMMPS, and an anneal on PET-MAD-S 1.6, 6 runs (95 to 101 atoms): 962 to 1,019 s each on 4 vCPUs (AMD EPYC).", "r²SCAN+rVV10 relaxation in VASP, 6 runs (95 to 101 atoms): 416 to 4,413 s each on 16 vCPUs (AMD EPYC, Intel Xeon).", "r²SCAN response to a field in VASP, 4 runs (95 to 101 atoms): 1,569 to 3,709 s each on 16 vCPUs (AMD EPYC).", "r²SCAN+rVV10 force constants in VASP, 4 runs (95 to 101 atoms): 500 to 769 s each on 16 vCPUs (AMD EPYC, Intel Xeon).", "r²SCAN+rVV10 elastic constants in VASP, 6 runs (95 to 101 atoms): 667 to 1,718 s each on 16 vCPUs (AMD EPYC, Intel Xeon).", "HSE06 levels in VASP, 4 runs (95 to 101 atoms): 196 to 283 s each on 16 vCPUs (AMD EPYC).", "r²SCAN optical spectrum in VASP, 4 runs (95 to 101 atoms): 372 to 768 s each on 16 vCPUs (AMD EPYC, Intel Xeon)."]}